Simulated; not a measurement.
{"formula": "BaP2O6", "space_group": "P2_12_12_1", "property": "Seebeck coefficient against doping and temperature", "of": {"carriers": "electrons"}, "method": {"name": "Boltzmann equation at a constant relaxation time, on HSE06's bands with spin–orbit coupling, as our own script fitted them to its levels and r²SCAN's", "program": "The DFT code and BoltzTraP2 26.3.1", "known_error": "In our only tests with gaps over 1 eV in r²SCAN, on three oxides and TiCoSb, whose gaps reach 2.2 eV, it fell short of all 14 measured coefficients, typically by a third. Our checks add no k-points between the lines that a note describes, so a value can occasionally be off by several times what they show, above all where many bands cross near an edge, as in a supercell."}, "notes": ["Each mass is that of one parabolic band with as many electrons and the same conductivity or Seebeck coefficient.", "The values without an axis are for grains of all orientations side by side.", "While one sign of carrier conducts, the coefficient depends on how the relaxation time changes with energy, and not on its length. The second set of values has scattering in proportion to the density of states, which in doped crystals missed measurements by more, nearly always falling short, and sometimes had the wrong sign.", "The highest power factor is sought among the dopings of 10¹⁷ to 10²¹ per cm³ that give the coefficient the carriers' own sign, and leave the Fermi level within 0.5 eV of the gap.", "Doping only moves the Fermi level in the static crystal's bands, which is crude at 10²¹ per cm³. Phonon drag and polarons are left out, and whether the crystal can be so doped or so heated isn't calculated.", "The remaining notes are on the crystal's structure and ground state.", "The gap in r²SCAN is typically 20 to 30% too narrow, by our tests."], "caution": "Some of these results are doubtful; see the notes after them.", "values": {"net_doping_per_cm3": [1e+18, 1e+19, 1e+20, 1e+21], "seebeck_coefficient_microvolt_per_K": {"300 K": [-399, -208, -66, null], "600 K": [-489, -294, -121, null], "900 K": [-542, -346, -162, null]}, "seebeck_coefficient_with_scattering_by_density_of_states_microvolt_per_K": {"300 K": [-354, -168, -42, null], "600 K": [-442, -248, -84, null], "900 K": [-493, -297, -119, null]}, "seebeck_coefficient_by_axis_microvolt_per_K": {"a": {"300 K": [-399, -208, -66, null], "600 K": [-488, -293, -120, null], "900 K": [-541, -345, -161, null]}, "b": {"300 K": [-399, -209, -66, null], "600 K": [-489, -294, -121, null], "900 K": [-543, -346, -162, null]}, "c": {"300 K": [-398, -208, -66, null], "600 K": [-489, -294, -122, null], "900 K": [-543, -346, -163, null]}}, "conductivity_over_relaxation_time_1e18_per_ohm_m_s": {"300 K": [0.058, 0.58, 5.5, null], "600 K": [0.057, 0.56, 5.5, null], "900 K": [0.055, 0.55, 5.3, null]}, "conductivity_over_relaxation_time_by_axis_1e18_per_ohm_m_s": {"a": {"300 K": [0.059, 0.58, 5.6, null], "600 K": [0.057, 0.57, 5.5, null], "900 K": [0.055, 0.55, 5.3, null]}, "b": {"300 K": [0.061, 0.6, 5.8, null], "600 K": [0.059, 0.59, 5.8, null], "900 K": [0.058, 0.58, 5.6, null]}, "c": {"300 K": [0.055, 0.54, 5.2, null], "600 K": [0.053, 0.53, 5.1, null], "900 K": [0.052, 0.52, 5.1, null]}}, "fermi_level_above_the_conduction_band_bottom_eV": {"300 K": [-0.05, 0.02, 0.16, null], "600 K": [-0.16, -0.04, 0.14, null], "900 K": [-0.29, -0.11, 0.12, null]}, "conductivity_mass_in_electron_masses": {"300 K": [0.49, 0.49, 0.51, null], "600 K": [0.5, 0.5, 0.52, null], "900 K": [0.51, 0.51, 0.53, null]}, "seebeck_mass_in_electron_masses": {"300 K": [0.48, 0.48, 0.49, null], "600 K": [0.48, 0.48, 0.49, null], "900 K": [0.49, 0.49, 0.49, null]}, "highest_power_factor_over_relaxation_time_1e10_W_per_m_K2_s": {"300 K": 2.9, "600 K": 8.0, "900 K": 14}, "doping_at_that_power_factor_per_cm3": {"300 K": 3e+19, "600 K": 9e+19, "900 K": 1e+20}, "seebeck_coefficient_at_that_power_factor_microvolt_per_K": {"300 K": -136, "600 K": -130, "900 K": -136}, "gap_of_these_bands_eV": 7.39}, "structure": {"cell": {"a": 4.511, "b": 8.35, "c": 13.434}, "sites": [["Ba", "4a", 0.0107, 0.0554, 0.124], ["P", "4a", 0.0368, 0.3234, 0.6536], ["P", "4a", 0.0412, 0.9711, 0.3952], ["O", "4a", -0.0003, 0.868, 0.7402], ["O", "4a", 0.0249, 0.882, 0.2994], ["O", "4a", 0.0309, 0.66, 0.8829], ["O", "4a", 0.0384, 0.3814, 0.0127], ["O", "4a", 0.1319, 0.6391, 0.1155], ["O", "4a", 0.1342, 0.9558, 0.9154]], "relaxed_in": "r²SCAN", "starting_structure": "a measured one from the Crystallography Open Database"}, "ground_state": {"method": "r²SCAN", "program": "dft", "energy_above_hull_meV_per_atom": 0, "magnetic_order": "none"}, "notes_on_the_results": {"notes": ["The bands are r²SCAN's, corrected by a fit to HSE06's own levels at 35 k-points. Near the edges the fit misses a point that is left out of it by about 1 meV, on average.", "The bands have a gap of 7.39 eV, against a gap of 6.24 eV in r²SCAN with spin–orbit coupling.", "The sums count the calculated bands' states within 1.2 eV of the band edges, with BoltzTraP2's limit on the Fermi function's argument (fd._FD_XMAX) set to 60. For the second set, our script finds the mean squared velocity at each energy in bins of 0.005 meV, on up to eight randomly shifted k-meshes.", "BoltzTraP2 interpolated the bands from 360 k-points that symmetry leaves distinct, and misses further points near the edges by about 1 meV. The crystal's lattice planes lie up to 13.4 Å apart, so each k-point near a band edge was put on a line of 16 across the zone, at right angles to those planes. As a check, the sums were repeated with lines of half as many, and with a Fourier series that is smoother from one line to the next, each time with other random shifts. That changes the given tables of Seebeck coefficients and conductivities by 2% or less, with a coefficient's size taken as at least 86 μV/K and at most 500.", "A null Seebeck coefficient at one doping is where the Fermi level would lie over 0.5 eV beyond the gap, which wasn't calculated."]}, "run_times": {"this_property": ["r²SCAN+SOC single point with band energies, 4 runs (36 atoms, 24 k-points): from 33 s (bands at 5 k-points) to 1.9 min (bands at 58 k-points) on 16 vCPUs (AMD EPYC), summing to 5.2 min.", "Gaussian-process model of a hybrid's correction to the bands, 3 runs: 1 to 2 s each on 4 vCPUs (AMD EPYC), summing to 4 s.", "HSE06+SOC single point with band energies, 4 runs (36 atoms, 8 k-points, light settings): from 3.1 min (bands at 6 k-points) to 3.9 min (bands at 9 k-points) on 32 vCPUs (AMD EPYC), summing to 14 min.", "r²SCAN+SOC single point with band energies, 4 runs (36 atoms, 24 k-points): from 5.3 min to 7.1 min (both of those: bands at 68 k-points) on 16 vCPUs (Intel Xeon), summing to 26 min.", "BoltzTraP2, band interpolation and Boltzmann transport, 3 runs (36 atoms, 40 bands): from 29 s (194 irreducible k-points) to 41 s (360 irreducible k-points) on 4 vCPUs (Intel Xeon), summing to 1.7 min.", "Together these used 16 vCPU-hours."]}}